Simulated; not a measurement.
{"material": "monolayer ZrSe₂ on Co(10-10)", "family": "contacts to monolayer semiconductors", "design": {"channel": "ZrSe2", "contact": "Co", "face": "(10-10)"}, "system": "monolayer ZrSe₂ on Co(10-10)", "channel": "ZrSe₂", "contact": "Co", "contact_structure": "hcp", "contact_face": "(10-10)", "method": "One unstrained sheet on a slab of the contact, relaxed in r²SCAN+rVV10 by our DFT code, with 0.1 eV of Gaussian smearing, from a structure that the learned potential PET-MAD had chosen and relaxed. The free sheet's HSE06 band edges, with spin–orbit shifts from r²SCAN in VASP, are placed by the electrostatic potential at the sheet's innermost atoms. The values are the cells' weighted mean.", "check_against_measurements": {"summary": "Against published spectra of 18 monolayers on clean conductors (such as those of Bruix et al.), hole barriers were 0.20 eV off (root mean square, and 0.64 at worst), and the change from one channel to another 0.13 eV off, while three monolayer transistors' electron barriers (Xing et al. and Liu et al.) were 0.16 to 0.63 eV under the calculated ones. The change from one contact to another is much less sure: in those spectra it was 0.23 eV off, no better than predicting no change (0.20), and in devices, mostly of thicker flakes that were calculated as one sheet, it was 0.34 eV off against 0.42, a gain that rests on one laboratory's series, with only 5 of 14 large calculated changes measured at half their size or more. One more measured contact gave no result, as its relaxation didn't settle. A later comparison, with one spectrum each of MoSSe, WSSe, PtTe₂, phosphorene, arsenene and PbI₂ (such as that of Sakano et al.), was worse: their hole barriers were 0.38 eV off (0.73 for phosphorene), and a change of channel 0.41 eV, against 0.73 for predicting none. Beyond those, only the dichalcogenides of Mo and W, PtSe₂, InSe and GaSe were compared. The other properties, the metallic compounds and most of the other contacts weren't.", "properties": {"electron barrier": {"bar": "missed, with an error of 0.23 eV in a change of contact in spectra, against 0.20 for predicting no change, though it met the bar in devices and, over all the spectra, for a change of channel", "least_change_taken_as_resolved": "0.45 eV"}, "hole barrier": {"bar": "missed, with an error of 0.23 eV in a change of contact in spectra, against 0.20 for predicting no change, though it met the bar in devices and, over all the spectra, for a change of channel", "least_change_taken_as_resolved": "0.45 eV"}}, "failed": {"a barrier's change between two contacts, against spectra": "an error in a change of 0.23 eV, against a bar of 0.40 and 0.20 for predicting no change, though it beat that against devices"}}, "limits": "This is an ideal, clean and static contact to an undoped sheet, unlike a metal that is evaporated straight onto one. The free sheet's edges are moved rigidly, which leaves out the contact's screening of the gap and the mixing of their states. Barriers read from transistors can be far lower. Only pure Fe, Co and Ni have spin, and no charge density wave is looked for, though a contact's free top layer can relax into one. The sheet can shift one thin slab's work function by up to about 0.3 eV.", "caution": "Some of these results are doubtful; see the notes after them.", "definitions": "The electron barrier is the sheet's conduction edge less the Fermi level, and the hole barrier the Fermi level less its valence edge. The spacing is between the two facing planes of atoms. The work of separation parts the two without letting either relax.", "free_sheet": {"structure": "1T", "lattice_A": [3.792, 3.792], "ionisation_energy_eV": 6.015, "electron_affinity_eV": 4.972}, "values": {"electron_barrier_eV": 0.307, "hole_barrier_eV": 0.736, "work_function_of_slab_underside_eV": 4.795, "vacuum_level_change_on_adding_sheet_eV": 0.164, "rigid_work_of_separation_J_per_m2": 1.393, "spacing_between_outer_planes_A": 1.881}, "cells": [{"contact_thickness": "8 planes", "contact_strains": [0.0348, -0.0236], "area_A2": 99.64, "weight": 0.5, "values": {"electron_barrier_eV": 0.303, "hole_barrier_eV": 0.739, "work_function_of_slab_underside_eV": 4.815, "vacuum_level_change_on_adding_sheet_eV": 0.147, "rigid_work_of_separation_J_per_m2": 1.381, "spacing_between_outer_planes_A": 1.885}, "largest_force_eV_per_A": 0.013, "structure_from_learned_potential": {"cell_A": [[0.0, 6.568, 0.0], [-15.169, 0.0, 0.0], [0.0, 0.0, 25.996]], "symbols": ["Zr", "Se", "Se", "Zr", "Se", "Se", "Zr", "Se", "Se", "Zr", "Se", "Se", "Zr", "Se", "Se", "Zr", "Se", "Se", "Zr", "Se", "Se", "Zr", "Se", "Se", "Co", "Co", "Co", "Co", "Co", "Co", "Co", "Co", "Co", "Co", "Co", "Co", "Co", "Co", "Co", "Co", "Co", "Co", "Co", "Co", "Co", "Co", "Co", "Co", "Co", "Co", "Co", "Co", "Co", "Co", "Co", "Co", "Co", "Co", "Co", "Co", "Co", "Co", "Co", "Co", "Co", "Co", "Co", "Co", "Co", "Co", "Co", "Co", "Co", "Co", "Co", "Co", "Co", "Co", "Co", "Co", "Co", "Co", "Co", "Co", "Co", "Co", "Co", "Co", "Co", "Co", "Co", "Co", "Co", "Co", "Co", "Co", "Co", "Co", "Co", "Co", "Co", "Co", "Co", "Co"], "positions_A": [[-21.616, 4.272, 16.447], [-21.85, 6.41, 18.005], [-19.425, 5.417, 15.289], [-23.581, 7.608, 16.209], [-23.565, 9.649, 17.926], [-21.23, 8.519, 15.036], [-17.854, 4.347, 17.265], [-18.045, 6.497, 18.868], [-15.9, 5.458, 15.705], [-19.68, 7.579, 17.084], [-20.008, 9.822, 18.442], [-17.654, 8.696, 15.748], [-14.145, 4.31, 17.412], [-14.062, 6.482, 18.996], [-12.537, 5.499, 15.398], [-16.001, 7.601, 17.469], [-16.063, 9.832, 18.968], [-14.202, 8.705, 15.845], [-10.608, 4.242, 16.856], [-10.053, 6.447, 18.217], [-8.721, 4.992, 15.096], [-12.289, 7.467, 17.296], [-12.077, 9.722, 18.752], [-10.822, 8.619, 15.228], [-1.476, 4.582, 13.638], [-6.054, 5.209, 13.741], [-2.976, 2.597, 13.609], [-0.049, 0.004, 13.632], [-10.605, 5.882, 13.707], [-7.597, 3.322, 13.889], [-4.512, 0.66, 13.73], [-12.132, 3.917, 13.689], [-9.159, 1.361, 13.713], [-13.727, 2.002, 13.626], [-14.404, 4.262, 13.02], [-3.76, 4.908, 13.068], [-0.756, 2.301, 13.014], [-12.909, 6.233, 13.11], [-8.321, 5.632, 13.011], [-5.295, 2.963, 13.036], [-2.276, 0.333, 13.011], [-9.841, 3.618, 13.013], [-6.872, 0.975, 13.074], [-11.429, 1.648, 13.051], [-0.758, 5.583, 11.658], [-5.309, 6.24, 11.658], [-2.275, 3.613, 11.658], [-14.411, 0.985, 11.658], [-9.86, 0.328, 11.658], [-6.826, 4.27, 11.658], [-3.792, 1.642, 11.658], [-11.377, 4.926, 11.658], [-8.343, 2.299, 11.658], [-12.894, 2.956, 11.658], [-13.652, 5.255, 10.994], [-3.034, 5.912, 10.994], [0.0, 3.284, 10.994], [-12.135, 0.657, 10.994], [-7.585, 6.568, 10.994], [-4.551, 3.941, 10.994], [-1.517, 1.314, 10.994], [-9.102, 4.598, 10.994], [-6.068, 1.97, 10.994], [-10.618, 2.627, 10.994], [0.0, 6.568, 9.589], [-4.551, 0.657, 9.589], [-1.517, 4.598, 9.589], [-13.652, 1.97, 9.589], [-9.102, 1.314, 9.589], [-6.068, 5.255, 9.589], [-3.034, 2.627, 9.589], [-10.618, 5.912, 9.589], [-7.585, 3.284, 9.589], [-12.135, 3.941, 9.589], [-12.894, 6.24, 8.952], [-2.275, 0.328, 8.952], [-14.411, 4.27, 8.952], [-11.377, 1.642, 8.952], [-6.826, 0.985, 8.952], [-3.792, 4.926, 8.952], [-0.758, 2.299, 8.952], [-8.343, 5.583, 8.952], [-5.309, 2.956, 8.952], [-9.86, 3.613, 8.952], [-14.411, 0.985, 7.513], [-3.792, 1.642, 7.513], [-0.758, 5.583, 7.513], [-12.894, 2.956, 7.513], [-8.343, 2.299, 7.513], [-5.309, 6.24, 7.513], [-2.275, 3.613, 7.513], [-9.86, 0.328, 7.513], [-6.826, 4.27, 7.513], [-11.377, 4.926, 7.513], [-12.135, 0.657, 7.0], [-1.517, 1.314, 7.0], [-13.652, 5.255, 7.0], [-10.618, 2.627, 7.0], [-6.068, 1.97, 7.0], [-3.034, 5.912, 7.0], [0.0, 3.284, 7.0], [-7.585, 6.568, 7.0], [-4.551, 3.941, 7.0], [-9.102, 4.598, 7.0]]}, "structure_after_dft": {"cell_A": [[0.0, 6.568, 0.0], [-15.169, 0.0, 0.0], [0.0, 0.0, 25.996]], "symbols": ["Zr", "Se", "Se", "Zr", "Se", "Se", "Zr", "Se", "Se", "Zr", "Se", "Se", "Zr", "Se", "Se", "Zr", "Se", "Se", "Zr", "Se", "Se", "Zr", "Se", "Se", "Co", "Co", "Co", "Co", "Co", "Co", "Co", "Co", "Co", "Co", "Co", "Co", "Co", "Co", "Co", "Co", "Co", "Co", "Co", "Co", "Co", "Co", "Co", "Co", "Co", "Co", "Co", "Co", "Co", "Co", "Co", "Co", "Co", "Co", "Co", "Co", "Co", "Co", "Co", "Co", "Co", "Co", "Co", "Co", "Co", "Co", "Co", "Co", "Co", "Co", "Co", "Co", "Co", "Co", "Co", "Co", "Co", "Co", "Co", "Co", "Co", "Co", "Co", "Co", "Co", "Co", "Co", "Co", "Co", "Co", "Co", "Co", "Co", "Co", "Co", "Co", "Co", "Co", "Co", "Co"], "positions_A": [[-21.613, 4.263, 16.847], [-21.874, 6.415, 18.362], [-19.522, 5.412, 15.554], [-23.611, 7.636, 16.508], [-23.538, 9.629, 18.301], [-21.305, 8.528, 15.347], [-17.846, 4.223, 17.431], [-18.024, 6.4, 19.06], [-15.907, 5.386, 15.927], [-19.706, 7.516, 17.384], [-19.98, 9.776, 18.732], [-17.722, 8.578, 15.908], [-14.154, 4.261, 17.636], [-14.056, 6.456, 19.167], [-12.46, 5.432, 15.722], [-16.022, 7.537, 17.667], [-16.056, 9.76, 19.162], [-14.226, 8.662, 16.012], [-10.471, 4.266, 17.176], [-10.071, 6.502, 18.482], [-8.575, 5.117, 15.328], [-12.302, 7.515, 17.495], [-12.061, 9.731, 18.969], [-10.78, 8.699, 15.466], [-1.495, 4.601, 13.75], [-6.071, 5.231, 13.776], [-2.982, 2.626, 13.703], [-0.03, 0.002, 13.748], [-10.592, 5.872, 13.766], [-7.576, 3.289, 13.892], [-4.561, 0.692, 13.79], [-12.12, 3.905, 13.774], [-9.138, 1.324, 13.806], [-13.702, 1.969, 13.722], [-14.413, 4.253, 13.03], [-3.777, 4.947, 13.076], [-0.749, 2.311, 13.035], [-12.904, 6.205, 13.084], [-8.332, 5.593, 13.031], [-5.306, 2.966, 13.036], [-2.279, 0.35, 13.023], [-9.838, 3.6, 13.018], [-6.871, 0.997, 13.067], [-11.4, 1.633, 13.075], [-0.758, 5.583, 11.676], [-5.309, 6.24, 11.676], [-2.275, 3.613, 11.676], [-14.411, 0.985, 11.676], [-9.86, 0.328, 11.676], [-6.826, 4.27, 11.676], [-3.792, 1.642, 11.676], [-11.377, 4.926, 11.676], [-8.343, 2.299, 11.676], [-12.894, 2.956, 11.676], [-13.652, 5.255, 10.954], [-3.034, 5.912, 10.954], [0.0, 3.284, 10.954], [-12.135, 0.657, 10.954], [-7.585, 6.568, 10.954], [-4.551, 3.941, 10.954], [-1.517, 1.314, 10.954], [-9.102, 4.598, 10.954], [-6.068, 1.97, 10.954], [-10.618, 2.627, 10.954], [0.0, 6.568, 9.519], [-4.551, 0.657, 9.519], [-1.517, 4.598, 9.519], [-13.652, 1.97, 9.519], [-9.102, 1.314, 9.519], [-6.068, 5.255, 9.519], [-3.034, 2.627, 9.519], [-10.618, 5.912, 9.519], [-7.585, 3.284, 9.519], [-12.135, 3.941, 9.519], [-12.894, 6.24, 8.808], [-2.275, 0.328, 8.808], [-14.411, 4.27, 8.808], [-11.377, 1.642, 8.808], [-6.826, 0.985, 8.808], [-3.792, 4.926, 8.808], [-0.758, 2.299, 8.808], [-8.343, 5.583, 8.808], [-5.309, 2.956, 8.808], [-9.86, 3.613, 8.808], [-14.411, 0.985, 7.387], [-3.792, 1.642, 7.387], [-0.758, 5.583, 7.387], [-12.894, 2.956, 7.387], [-8.343, 2.299, 7.387], [-5.309, 6.24, 7.387], [-2.275, 3.613, 7.387], [-9.86, 0.328, 7.387], [-6.826, 4.27, 7.387], [-11.377, 4.926, 7.387], [-12.135, 0.657, 6.771], [-1.517, 1.314, 6.771], [-13.652, 5.255, 6.771], [-10.618, 2.627, 6.771], [-6.068, 1.97, 6.771], [-3.034, 5.912, 6.771], [0.0, 3.284, 6.771], [-7.585, 6.568, 6.771], [-4.551, 3.941, 6.771], [-9.102, 4.598, 6.771]]}}, {"contact_thickness": "10 planes", "contact_strains": [0.0348, -0.0236], "area_A2": 99.64, "weight": 0.5, "values": {"electron_barrier_eV": 0.311, "hole_barrier_eV": 0.732, "work_function_of_slab_underside_eV": 4.776, "vacuum_level_change_on_adding_sheet_eV": 0.181, "rigid_work_of_separation_J_per_m2": 1.405, "spacing_between_outer_planes_A": 1.877}, "largest_force_eV_per_A": 0.039, "structure_from_learned_potential": {"cell_A": [[0.0, 6.568, 0.0], [-15.169, 0.0, 0.0], [0.0, 0.0, 28.069]], "symbols": ["Zr", "Se", "Se", "Zr", "Se", "Se", "Zr", "Se", "Se", "Zr", "Se", "Se", "Zr", "Se", "Se", "Zr", "Se", "Se", "Zr", "Se", "Se", "Zr", "Se", "Se", "Co", "Co", "Co", "Co", "Co", "Co", "Co", "Co", "Co", "Co", "Co", "Co", "Co", "Co", "Co", "Co", "Co", "Co", "Co", "Co", "Co", "Co", "Co", "Co", "Co", "Co", "Co", "Co", "Co", "Co", "Co", "Co", "Co", "Co", "Co", "Co", "Co", "Co", "Co", "Co", "Co", "Co", "Co", "Co", "Co", "Co", "Co", "Co", "Co", "Co", "Co", "Co", "Co", "Co", "Co", "Co", "Co", "Co", "Co", "Co", "Co", "Co", "Co", "Co", "Co", "Co", "Co", "Co", "Co", "Co", "Co", "Co", "Co", "Co", "Co", "Co", "Co", "Co", "Co", "Co", "Co", "Co", "Co", "Co", "Co", "Co", "Co", "Co", "Co", "Co", "Co", "Co", "Co", "Co", "Co", "Co", "Co", "Co", "Co", "Co"], "positions_A": [[-17.509, 2.364, 18.286], [-17.495, 4.404, 20.003], [-15.162, 3.268, 17.102], [-19.701, 5.566, 18.917], [-19.146, 7.768, 20.285], [-17.81, 6.321, 17.166], [-13.608, 2.319, 19.139], [-13.929, 4.562, 20.508], [-11.572, 3.441, 17.818], [-15.542, 5.586, 18.526], [-15.775, 7.728, 20.078], [-13.354, 6.726, 17.354], [-9.925, 2.347, 19.543], [-9.985, 4.583, 21.035], [-8.126, 3.456, 17.919], [-11.78, 5.662, 19.333], [-11.974, 7.814, 20.932], [-9.826, 6.776, 17.776], [-6.212, 2.223, 19.368], [-6.0, 4.481, 20.819], [-4.753, 3.375, 17.291], [-8.067, 5.633, 19.481], [-7.982, 7.802, 21.069], [-6.463, 6.827, 17.465], [-1.531, 4.638, 15.967], [-6.064, 5.229, 15.763], [-3.089, 2.674, 15.789], [0.015, -0.048, 15.812], [-10.579, 5.896, 15.712], [-7.658, 3.316, 15.699], [-4.536, 0.625, 15.784], [-12.078, 3.909, 15.684], [-9.149, 1.316, 15.705], [-13.614, 1.974, 15.808], [-14.399, 4.275, 15.095], [-3.772, 4.931, 15.072], [-0.802, 2.29, 15.131], [-12.863, 6.223, 15.128], [-8.337, 5.575, 15.082], [-5.358, 2.961, 15.112], [-2.255, 0.375, 15.072], [-9.858, 3.614, 15.075], [-6.839, 0.976, 15.17], [-11.377, 1.647, 15.072], [-0.758, 5.583, 13.74], [-5.309, 6.24, 13.74], [-2.275, 3.613, 13.74], [-14.411, 0.985, 13.74], [-9.86, 0.328, 13.74], [-6.826, 4.27, 13.74], [-3.792, 1.642, 13.74], [-11.377, 4.926, 13.74], [-8.343, 2.299, 13.74], [-12.894, 2.956, 13.74], [-13.652, 5.255, 13.059], [-3.034, 5.912, 13.059], [0.0, 3.284, 13.059], [-12.135, 0.657, 13.059], [-7.585, 6.568, 13.059], [-4.551, 3.941, 13.059], [-1.517, 1.314, 13.059], [-9.102, 4.598, 13.059], [-6.068, 1.97, 13.059], [-10.618, 2.627, 13.059], [0.0, 6.568, 11.658], [-4.551, 0.657, 11.658], [-1.517, 4.598, 11.658], [-13.652, 1.97, 11.658], [-9.102, 1.314, 11.658], [-6.068, 5.255, 11.658], [-3.034, 2.627, 11.658], [-10.618, 5.912, 11.658], [-7.585, 3.284, 11.658], [-12.135, 3.941, 11.658], [-12.894, 6.24, 10.998], [-2.275, 0.328, 10.998], [-14.411, 4.27, 10.998], [-11.377, 1.642, 10.998], [-6.826, 0.985, 10.998], [-3.792, 4.926, 10.998], [-0.758, 2.299, 10.998], [-8.343, 5.583, 10.998], [-5.309, 2.956, 10.998], [-9.86, 3.613, 10.998], [-14.411, 0.985, 9.593], [-3.792, 1.642, 9.593], [-0.758, 5.583, 9.593], [-12.894, 2.956, 9.593], [-8.343, 2.299, 9.593], [-5.309, 6.24, 9.593], [-2.275, 3.613, 9.593], [-9.86, 0.328, 9.593], [-6.826, 4.27, 9.593], [-11.377, 4.926, 9.593], [-12.135, 0.657, 8.945], [-1.517, 1.314, 8.945], [-13.652, 5.255, 8.945], [-10.618, 2.627, 8.945], [-6.068, 1.97, 8.945], [-3.034, 5.912, 8.945], [0.0, 3.284, 8.945], [-7.585, 6.568, 8.945], [-4.551, 3.941, 8.945], [-9.102, 4.598, 8.945], [-13.652, 1.97, 7.517], [-3.034, 2.627, 7.517], [0.0, 6.568, 7.517], [-12.135, 3.941, 7.517], [-7.585, 3.284, 7.517], [-4.551, 0.657, 7.517], [-1.517, 4.598, 7.517], [-9.102, 1.314, 7.517], [-6.068, 5.255, 7.517], [-10.618, 5.912, 7.517], [-11.377, 1.642, 7.0], [-0.758, 2.299, 7.0], [-12.894, 6.24, 7.0], [-9.86, 3.613, 7.0], [-5.309, 2.956, 7.0], [-2.275, 0.328, 7.0], [-14.411, 4.27, 7.0], [-6.826, 0.985, 7.0], [-3.792, 4.926, 7.0], [-8.343, 5.583, 7.0]]}, "structure_after_dft": {"cell_A": [[0.0, 6.568, 0.0], [-15.169, 0.0, 0.0], [0.0, 0.0, 28.069]], "symbols": ["Zr", "Se", "Se", "Zr", "Se", "Se", "Zr", "Se", "Se", "Zr", "Se", "Se", "Zr", "Se", "Se", "Zr", "Se", "Se", "Zr", "Se", "Se", "Zr", "Se", "Se", "Co", "Co", "Co", "Co", "Co", "Co", "Co", "Co", "Co", "Co", "Co", "Co", "Co", "Co", "Co", "Co", "Co", "Co", "Co", "Co", "Co", "Co", "Co", "Co", "Co", "Co", "Co", "Co", "Co", "Co", "Co", "Co", "Co", "Co", "Co", "Co", "Co", "Co", "Co", "Co", "Co", "Co", "Co", "Co", "Co", "Co", "Co", "Co", "Co", "Co", "Co", "Co", "Co", "Co", "Co", "Co", "Co", "Co", "Co", "Co", "Co", "Co", "Co", "Co", "Co", "Co", "Co", "Co", "Co", "Co", "Co", "Co", "Co", "Co", "Co", "Co", "Co", "Co", "Co", "Co", "Co", "Co", "Co", "Co", "Co", "Co", "Co", "Co", "Co", "Co", "Co", "Co", "Co", "Co", "Co", "Co", "Co", "Co", "Co", "Co"], "positions_A": [[-17.544, 2.384, 18.569], [-17.485, 4.372, 20.375], [-15.222, 3.278, 17.444], [-19.594, 5.583, 19.256], [-19.175, 7.817, 20.558], [-17.689, 6.406, 17.428], [-13.641, 2.259, 19.498], [-13.926, 4.521, 20.838], [-11.658, 3.326, 18.022], [-15.548, 5.566, 18.936], [-15.82, 7.728, 20.44], [-13.448, 6.723, 17.657], [-9.962, 2.285, 19.784], [-9.994, 4.507, 21.28], [-8.172, 3.405, 18.124], [-11.787, 5.538, 19.555], [-11.965, 7.716, 21.182], [-9.856, 6.698, 18.045], [-6.245, 2.262, 19.606], [-5.997, 4.479, 21.065], [-4.735, 3.436, 17.562], [-8.101, 5.576, 19.744], [-7.992, 7.768, 21.276], [-6.42, 6.754, 17.813], [-1.51, 4.603, 16.008], [-6.045, 5.211, 15.888], [-3.073, 2.645, 15.906], [-0.004, -0.018, 15.886], [-10.596, 5.915, 15.862], [-7.635, 3.284, 15.833], [-4.521, 0.62, 15.887], [-12.084, 3.939, 15.814], [-9.132, 1.322, 15.868], [-13.66, 2.005, 15.9], [-14.412, 4.273, 15.147], [-3.769, 4.916, 15.126], [-0.808, 2.305, 15.18], [-12.881, 6.257, 15.189], [-8.344, 5.564, 15.139], [-5.336, 2.941, 15.183], [-2.266, 0.339, 15.14], [-9.851, 3.625, 15.144], [-6.836, 0.943, 15.203], [-11.381, 1.662, 15.13], [-0.758, 5.583, 13.788], [-5.309, 6.24, 13.788], [-2.275, 3.613, 13.788], [-14.411, 0.985, 13.788], [-9.86, 0.328, 13.788], [-6.826, 4.27, 13.788], [-3.792, 1.642, 13.788], [-11.377, 4.926, 13.788], [-8.343, 2.299, 13.788], [-12.894, 2.956, 13.788], [-13.652, 5.255, 13.052], [-3.034, 5.912, 13.052], [0.0, 3.284, 13.052], [-12.135, 0.657, 13.052], [-7.585, 6.568, 13.052], [-4.551, 3.941, 13.052], [-1.517, 1.314, 13.052], [-9.102, 4.598, 13.052], [-6.068, 1.97, 13.052], [-10.618, 2.627, 13.052], [0.0, 6.568, 11.638], [-4.551, 0.657, 11.638], [-1.517, 4.598, 11.638], [-13.652, 1.97, 11.638], [-9.102, 1.314, 11.638], [-6.068, 5.255, 11.638], [-3.034, 2.627, 11.638], [-10.618, 5.912, 11.638], [-7.585, 3.284, 11.638], [-12.135, 3.941, 11.638], [-12.894, 6.24, 10.917], [-2.275, 0.328, 10.917], [-14.411, 4.27, 10.917], [-11.377, 1.642, 10.917], [-6.826, 0.985, 10.917], [-3.792, 4.926, 10.917], [-0.758, 2.299, 10.917], [-8.343, 5.583, 10.917], [-5.309, 2.956, 10.917], [-9.86, 3.613, 10.917], [-14.411, 0.985, 9.493], [-3.792, 1.642, 9.493], [-0.758, 5.583, 9.493], [-12.894, 2.956, 9.493], [-8.343, 2.299, 9.493], [-5.309, 6.24, 9.493], [-2.275, 3.613, 9.493], [-9.86, 0.328, 9.493], [-6.826, 4.27, 9.493], [-11.377, 4.926, 9.493], [-12.135, 0.657, 8.777], [-1.517, 1.314, 8.777], [-13.652, 5.255, 8.777], [-10.618, 2.627, 8.777], [-6.068, 1.97, 8.777], [-3.034, 5.912, 8.777], [0.0, 3.284, 8.777], [-7.585, 6.568, 8.777], [-4.551, 3.941, 8.777], [-9.102, 4.598, 8.777], [-13.652, 1.97, 7.359], [-3.034, 2.627, 7.359], [0.0, 6.568, 7.359], [-12.135, 3.941, 7.359], [-7.585, 3.284, 7.359], [-4.551, 0.657, 7.359], [-1.517, 4.598, 7.359], [-9.102, 1.314, 7.359], [-6.068, 5.255, 7.359], [-10.618, 5.912, 7.359], [-11.377, 1.642, 6.737], [-0.758, 2.299, 6.737], [-12.894, 6.24, 6.737], [-9.86, 3.613, 6.737], [-5.309, 2.956, 6.737], [-2.275, 0.328, 6.737], [-14.411, 4.27, 6.737], [-6.826, 0.985, 6.737], [-3.792, 4.926, 6.737], [-8.343, 5.583, 6.737]]}}], "notes_on_the_results": {"notes": ["in the first cell, the atoms of the sheet's lowest plane lie from 1.56 to 2.24 Å over the contact's top plane, and the barriers are means over places that differ by up to 0.13 eV", "in the second cell, the atoms of the sheet's lowest plane lie from 1.54 to 2.24 Å over the contact's top plane, and the barriers are means over places that differ by up to 0.13 eV", "the sheet is chemically bound, by over 1 J/m², so mixed states may lie in its gap, and the barriers only say where the free sheet's edges would lie"]}, "run_times": ["starting structure from the learned potential PET-MAD, 2 runs (104 to 124 atoms): 163 to 175 s each on 16 vCPUs (AMD EPYC).", "r²SCAN+rVV10 relaxation in our DFT code, 2 runs (104 to 124 atoms): 4,862 to 5,501 s each on 60 vCPUs (Intel Xeon).", "r²SCAN+rVV10 single point in our DFT code, 2 runs (104 to 124 atoms): 1,761 to 6,699 s each on 60 vCPUs (AMD EPYC).", "r²SCAN+rVV10 single points on the whole and its two parts in our DFT code, 2 runs (104 to 124 atoms): 2,086 to 2,489 s each on 60 vCPUs (AMD EPYC, Intel Xeon)."]}